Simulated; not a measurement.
{"material": "amorphous As₃₆Sb₁₁S₅₃", "family": "chalcogenide glasses", "design": {"Ge": 0, "As": 36, "Sb": 11, "Si": 0, "Ga": 0, "chalcogens": {"S": 100}}, "nominal_atomic_percent": {"As": 36, "Sb": 11, "S": 53.0}, "method": "One small cell of this glass, which a learned potential quenched from the melt. r²SCAN-D3 in the DFT code relaxed the atoms without spin, in a cell whose volume the potential had set, and HSE06 was run on the result. A gap lies between a cell's highest filled and lowest empty levels at Γ. The gap without tail states leaves about four orbitals per hundred atoms out of each band. The formation energy is from the elements' crystals, with no correction. The quench is many orders of magnitude faster than any real melt's, and the glass has no hydrogen or pores, so a deposited film may be denser or lighter. This composition may crystallise or unmix when it is really melted. In tests r²SCAN-D3 lowered the potential's resting cells by 20 to 75 meV/atom, so the potential's structures are approximate. No glass with Sb and without Ge was compared with measurements. In such selenides this potential has given Sb four Se at 2.72 Å, where measured Ge–Ga–Sb–Se glasses have three at 2.58 Å, so this network may be its artefact.", "check_against_measurements": "None of these values has been checked against measurements.", "atoms_in_the_cell": {"As": 29, "S": 42, "Sb": 9}, "shows_crystalline_order": false, "formation_energy_ev_per_atom": -0.085, "r2scan_gap_ev": 1.019, "r2scan_gap_without_tail_states_ev": 1.959, "hse06_gap_ev": 1.326, "hse06_gap_without_tail_states_ev": 2.479, "relaxation": {"converged": true, "steps": 12, "energy_change_ev": -1.658, "largest_force_left_ev_per_angstrom": 0.044}, "structure_from_the_learned_potential": {"cubic_cell_side_angstrom": 13.075, "positions_angstrom": {"As": [[4.044, 9.89, 2.842], [11.948, 5.768, 7.873], [5.533, 8.345, 11.548], [1.249, 2.077, 13.064], [11.668, 1.541, 10.179], [7.236, 12.954, 5.247], [5.834, 3.772, 5.866], [9.016, 4.257, 6.94], [0.416, 5.347, 1.465], [12.28, 3.333, 0.572], [9.546, 1.771, 7.029], [6.333, 11.003, 0.576], [0.006, 1.284, 8.097], [11.784, 10.949, 9.5], [0.004, 0.286, 11.883], [3.206, 12.694, 4.843], [0.968, 10.263, 1.248], [12.34, 8.99, 6.586], [7.942, 9.59, 6.307], [2.0, 9.724, 10.978], [10.215, 11.828, 2.651], [1.211, 11.439, 9.316], [12.539, 6.435, 12.491], [10.628, 9.651, 1.404], [5.904, 4.693, 10.141], [7.656, 7.877, 9.205], [7.707, 1.678, 10.857], [10.61, 6.296, 2.473], [9.26, 8.406, 3.061]], "S": [[7.203, 6.726, 5.078], [5.679, 2.677, 11.131], [9.105, 4.665, 2.81], [8.75, 1.565, 4.927], [10.643, 0.155, 0.906], [2.323, 10.692, 4.139], [1.09, 3.214, 8.35], [10.072, 4.813, 8.815], [1.038, 4.046, 4.197], [11.908, 11.103, 7.249], [6.672, 0.346, 7.387], [7.234, 0.095, 12.584], [8.23, 10.004, 8.557], [1.735, 0.742, 1.76], [7.786, 8.109, 11.451], [11.703, 2.006, 6.415], [12.123, 11.911, 3.809], [0.122, 9.727, 12.255], [10.399, 6.532, 0.205], [11.245, 7.905, 8.24], [2.531, 4.845, 0.894], [12.414, 4.339, 11.621], [5.733, 10.09, 5.938], [2.743, 8.863, 1.268], [3.812, 6.377, 3.796], [10.422, 12.799, 9.691], [11.474, 5.683, 5.659], [5.358, 10.61, 11.657], [7.454, 7.966, 1.811], [8.942, 11.493, 5.608], [1.797, 6.298, 6.883], [6.922, 3.822, 7.923], [5.389, 8.127, 9.273], [3.862, 4.856, 9.258], [1.516, 7.931, 9.727], [1.351, 0.814, 5.243], [4.558, 11.816, 1.707], [8.967, 2.934, 12.227], [3.856, 2.826, 6.176], [1.895, 0.034, 10.66], [12.561, 8.879, 2.308], [3.205, 12.354, 7.096]], "Sb": [[6.877, 5.797, 2.832], [8.544, 1.491, 1.116], [4.943, 6.336, 6.005], [3.274, 4.015, 3.175], [12.917, 1.119, 3.307], [1.889, 8.711, 7.436], [3.44, 2.495, 8.632], [5.362, 11.41, 7.979], [0.612, 6.43, 4.711]]}}, "structure_relaxed_by_dft": {"cubic_cell_side_angstrom": 13.075, "positions_angstrom": {"As": [[4.134, 9.988, 2.739], [11.814, 5.751, 7.801], [5.73, 8.387, 11.918], [1.296, 2.153, 0.087], [11.569, 1.412, 10.418], [7.25, 12.812, 5.412], [5.653, 3.859, 5.639], [8.984, 4.146, 6.794], [0.569, 5.678, 1.197], [12.404, 3.547, 0.517], [9.576, 1.761, 7.217], [6.549, 11.262, 0.682], [13.055, 1.163, 8.409], [11.911, 10.743, 9.593], [0.03, 0.307, 12.068], [3.153, 12.748, 4.797], [0.942, 10.317, 1.25], [12.378, 9.003, 6.586], [7.931, 9.48, 6.496], [2.03, 9.516, 11.089], [10.042, 11.952, 2.616], [1.302, 11.28, 9.518], [12.616, 6.391, 12.099], [10.558, 9.786, 1.343], [6.019, 4.661, 9.685], [7.301, 7.843, 9.181], [8.042, 2.223, 10.812], [10.745, 6.346, 2.302], [9.355, 8.339, 2.963]], "S": [[7.18, 6.676, 5.026], [5.818, 2.801, 10.835], [9.234, 4.742, 2.73], [8.739, 1.423, 5.103], [10.524, 0.425, 1.024], [2.431, 10.686, 4.112], [1.174, 3.064, 8.542], [9.823, 4.943, 8.704], [1.098, 4.107, 3.974], [11.835, 11.026, 7.332], [6.772, 0.12, 7.587], [7.284, 0.246, 12.227], [7.931, 10.0, 8.737], [1.658, 1.066, 2.038], [7.874, 7.76, 11.349], [11.742, 2.158, 6.775], [11.964, 11.996, 3.769], [0.142, 9.457, 12.356], [10.581, 6.556, 0.035], [11.198, 7.911, 8.16], [2.696, 5.143, 0.664], [12.582, 4.177, 11.427], [5.74, 9.979, 6.029], [2.655, 8.857, 1.403], [3.749, 6.558, 3.761], [10.559, 12.489, 10.01], [11.416, 5.665, 5.56], [5.78, 10.616, 11.721], [7.555, 7.865, 1.678], [8.921, 11.304, 5.656], [1.745, 6.302, 6.797], [6.847, 3.584, 7.594], [5.085, 8.072, 9.73], [3.93, 4.767, 8.947], [1.399, 7.826, 9.721], [1.162, 0.595, 5.395], [4.606, 11.922, 1.651], [8.744, 3.271, 12.641], [3.896, 2.564, 5.958], [1.911, 13.019, 10.809], [12.438, 9.103, 2.396], [3.173, 12.301, 7.037]], "Sb": [[6.974, 5.756, 2.761], [8.217, 1.376, 1.079], [4.868, 6.409, 5.96], [3.29, 4.257, 2.897], [12.742, 1.232, 3.539], [1.91, 8.7, 7.492], [3.501, 2.341, 8.433], [5.236, 11.327, 8.028], [0.563, 6.42, 4.626]]}}, "run_times": ["a learned potential's quench at 0.5 K/ps in LAMMPS, 4 melts to a run, 4 runs (400 atoms): 5,968 to 6,995 s each on 4 vCPUs (AMD EPYC).", "a learned potential's quench of 6 small cells in LAMMPS (81 atoms): 404 s on 4 vCPUs (AMD EPYC).", "r²SCAN-D3 relaxation, 6 runs (80 to 81 atoms): 146 to 470 s each on 16 vCPUs (Intel Xeon).", "r²SCAN-D3 single point, 6 runs (80 to 81 atoms): 9 to 24 s each on 16 vCPUs (Intel Xeon).", "HSE06 single point, 6 runs (80 to 81 atoms): 27 to 43 s each on 16 vCPUs (Intel Xeon)."]}